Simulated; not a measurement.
{"formula": "C49H26", "space_group": "P1", "property": "relaxed structure and formation energy", "method": {"name": "r²SCAN+rVV10", "program": "dft", "known_error": "On molecular and organic crystals with hydrogen in our tests, none with a Hubbard U, it put 14 formation energies 0.1 eV per atom below their measured enthalpies, and made volumes 5% too small, on average. Its competing phases and elements may have used any of our builds. Put on one zero, their energies agreed within 0.13 meV per atom in nine of ten, but about one magnetic run in fifty ended in another state."}, "notes": ["The hull is built from a list of measured and predicted phases of these elements, in the same method. Most of those were relaxed by a learned potential and then loosely by DFT, which in a few left the potential's cell as it was.", "The formation energy leaves out zero-point energy, which matters with so much hydrogen.", "The cohesive energy is relative to free atoms, and not to free molecules.", "An organic compound can lie far above the hull and still keep, since its bonds change only over high barriers.", "The groups are judged by their atoms' distances, and leave out bonds to metals.", "A label such as C1 counts that element's sites, in the structure's order.", "The formation energy is relative to graphite and H₂ molecules.", "Our list of phases has no other structure of this formula, so none was compared."], "caution": "Some of these results are doubtful; see the notes after them.", "values": {"formation_energy_eV_per_atom": 0.233, "energy_above_hull_meV_per_atom": 345, "cohesive_energy_eV_per_atom": 5.61, "band_gap_eV": 1.47, "gap_is_direct": false, "least_direct_gap_eV": 1.52, "density_g_per_cm3": 1.38, "volume_Å3_per_atom": 9.89, "magnetic_order": "none", "covalent_groups_of_non_metals_per_formula_unit": {"C49H26": 1}, "dimensions_of_bonding": 0, "is_polar": true, "nearest_neighbours_Å": {"C–H": 1.08, "C–C": 1.21}, "neighbours": {"C1, C2, C12, C13, C19, C23, C27, C29, C37, C38, C41 and C42": "3 C at 1.37 to 1.53 Å", "C3, C4, C5, C6, C7, C8, C9, C10, C18, C21, C24, C26, C32, C34, C39 and C43": "1 H at 1.08 to 1.09 Å and 2 C at 1.39 to 1.40 Å (C–C–C 120 to 121°)", "C11, C17 and C22": "2 H at 1.09 Å (107 to 108° apart) and 2 C at 1.53 to 1.54 Å (C–C–C 104°)", "C14, C15, C16, C20, C25, C28, C35, C36, C44, C45, C47 and C48": "2 C (1 at 1.21 to 1.22 and 1 at 1.39 to 1.41 Å) (170 to 179° apart)", "C30 and C31": "4 C at 1.52 to 1.58 Å", "C33 and C40": "1 H at 1.09 Å and 3 C at 1.51 to 1.56 Å", "C46 and C49": "1 H at 1.08 Å and 2 C (1 at 1.33 and 1 at 1.51 Å) (C–C–C 114 to 115°)", "H1, H2, H3, H4, H5, H6, H7, H8, H9, H10, H11, H12, H13, H14, H15, H16, H17, H18, H19, H20, H21, H22, H23, H24, H25 and H26": "1 C at 1.08 to 1.09 Å"}, "lowest_mixture_of_other_formulas": [{"formula": "C", "share_of_atoms": 0.567}, {"formula": "CH4", "space_group": "I-43m", "share_of_atoms": 0.433, "formation_energy_eV_per_atom": -0.258, "structure_is_from": "the Materials Project"}], "energy_above_that_mixture_meV_per_atom": 345}, "measured": ["Measured at 120 K: a = 7.411 Å, b = 10.466 Å, c = 11.746 Å, α = 116.09°, β = 104.12° and γ = 92.52° (Journal of Organic Chemistry, 2005; COD 4020104). The relaxed volume is 5.1% smaller. In the measured cell, the relaxed fractional coordinates put every atom but H within 0.15 Å of its measured place, and every H within 0.31 Å. A measured place of H is often rough, above all where it was found with X-rays, which hardly see H and put it too near the atom that it is bonded to.", "Measured: volume 10.42 Å³/atom (120 K, diffraction)."], "structure": {"cell": {"a": 7.303, "b": 10.319, "c": 11.533, "alpha": 116.36, "beta": 104.88, "gamma": 91.97}, "sites": [["C", "1a", 0, 0, 0], ["C", "1a", 0.0027, 0.0715, 0.1383], ["C", "1a", 0.0311, 0.0854, 0.9384], ["C", "1a", 0.0396, 0.2252, 0.2094], ["C", "1a", 0.0671, 0.2376, 0.0109], ["C", "1a", 0.0723, 0.3074, 0.1466], ["C", "1a", 0.2833, 0.2232, 0.7092], ["C", "1a", 0.2832, 0.1471, 0.5749], ["C", "1a", 0.3237, 0.2231, 0.5085], ["C", "1a", 0.3227, 0.3755, 0.7767], ["C", "1a", 0.3542, 0.7433, 0.2554], ["C", "1a", 0.3647, 0.4547, 0.712], ["C", "1a", 0.3673, 0.3766, 0.5751], ["C", "1a", 0.405, 0.6096, 0.7833], ["C", "1a", 0.4229, 0.4551, 0.5124], ["C", "1a", 0.4382, 0.7424, 0.8484], ["C", "1a", 0.4527, 0.6086, 0.2046], ["C", "1a", 0.4512, 0.9517, 0.0613], ["C", "1a", 0.4729, 0.8961, 0.9317], ["C", "1a", 0.4871, 0.5305, 0.4705], ["C", "1a", 0.4823, 0.1016, 0.1464], ["C", "1a", 0.5222, 0.8723, 0.3455], ["C", "1a", 0.5295, 0.9959, 0.8878], ["C", "1a", 0.5321, 0.1989, 0.102], ["C", "1a", 0.5603, 0.9382, 0.7595], ["C", "1a", 0.5568, 0.147, 0.9744], ["C", "1a", 0.5692, 0.6354, 0.4455], ["C", "1a", 0.5882, 0.8736, 0.6497], ["C", "1a", 0.6131, 0.7848, 0.5244], ["C", "1a", 0.6245, 0.6389, 0.3278], ["C", "1a", 0.6719, 0.8109, 0.4182], ["C", "1a", 0.8001, 0.3131, 0.7467], ["C", "1a", 0.811, 0.5831, 0.2968], ["C", "1a", 0.7986, 0.2547, 0.6124], ["C", "1a", 0.8505, 0.5269, 0.9689], ["C", "1a", 0.8564, 0.5905, 0.0877], ["C", "1a", 0.8501, 0.4646, 0.8327], ["C", "1a", 0.8616, 0.6644, 0.2232], ["C", "1a", 0.85, 0.3456, 0.562], ["C", "1a", 0.8871, 0.8655, 0.4441], ["C", "1a", 0.9015, 0.8137, 0.3007], ["C", "1a", 0.8983, 0.5583, 0.7804], ["C", "1a", 0.8993, 0.4961, 0.6457], ["C", "1a", 0.94, 0.9094, 0.2514], ["C", "1a", 0.9391, 0.7125, 0.8612], ["C", "1a", 0.9714, 0.6376, 0.4286], ["C", "1a", 0.9697, 0.9873, 0.2017], ["C", "1a", 0.9673, 0.8452, 0.926], ["C", "1a", 1.0099, 0.7827, 0.5051], ["H", "1a", 0.0502, 0.5623, 0.4548], ["H", "1a", 0.0438, 0.279, 0.3151], ["H", "1a", 0.0266, 0.0298, 0.8327], ["H", "1a", 0.1211, 0.8393, 0.6024], ["H", "1a", 0.0914, 0.3021, 0.9617], ["H", "1a", 0.102, 0.4261, 0.2038], ["H", "1a", 0.2529, 0.1639, 0.7615], ["H", "1a", 0.2534, 0.0282, 0.5221], ["H", "1a", 0.2682, 0.7336, 0.3169], ["H", "1a", 0.2565, 0.7558, 0.1732], ["H", "1a", 0.3238, 0.1638, 0.404], ["H", "1a", 0.3216, 0.436, 0.881], ["H", "1a", 0.3575, 0.5054, 0.1675], ["H", "1a", 0.4063, 0.8743, 0.0924], ["H", "1a", 0.4649, 0.1433, 0.2465], ["H", "1a", 0.4796, 0.9685, 0.4172], ["H", "1a", 0.5044, 0.6022, 0.1215], ["H", "1a", 0.5495, 0.3158, 0.1671], ["H", "1a", 0.5832, 0.9054, 0.2836], ["H", "1a", 0.5993, 0.2233, 0.9411], ["H", "1a", 0.7591, 0.2419, 0.7854], ["H", "1a", 0.7538, 0.1379, 0.5465], ["H", "1a", 0.7894, 0.4648, 0.2335], ["H", "1a", 0.8476, 0.2991, 0.4567], ["H", "1a", 0.9282, 0.984, 0.505], ["H", "1a", 0.9348, 0.5692, 0.6076]], "relaxed_in": "r²SCAN+rVV10", "before_relaxation": {"source": "a measured one from the Crystallography Open Database", "space_group": "P1", "cell": {"a": 7.411, "b": 10.466, "c": 11.746, "alpha": 116.09, "beta": 104.12, "gamma": 92.52}, "sites": [["C", "1a", 0, 0, 0], ["C", "1a", 0.0006, 0.0698, 0.1326], ["C", "1a", 0.0341, 0.082, 0.9383], ["C", "1a", 0.0354, 0.2219, 0.2028], ["C", "1a", 0.0679, 0.2346, 0.0085], ["C", "1a", 0.0718, 0.3018, 0.1393], ["C", "1a", 0.2845, 0.2213, 0.6993], ["C", "1a", 0.2862, 0.1478, 0.5663], ["C", "1a", 0.3246, 0.2252, 0.5034], ["C", "1a", 0.3258, 0.3693, 0.7668], ["C", "1a", 0.3649, 0.7414, 0.2458], ["C", "1a", 0.3682, 0.4522, 0.705], ["C", "1a", 0.369, 0.3764, 0.5695], ["C", "1a", 0.4082, 0.6065, 0.7774], ["C", "1a", 0.4194, 0.4579, 0.5058], ["C", "1a", 0.439, 0.7365, 0.8408], ["C", "1a", 0.45, 0.6088, 0.1966], ["C", "1a", 0.4554, 0.9476, 0.0489], ["C", "1a", 0.4733, 0.8901, 0.922], ["C", "1a", 0.4808, 0.5307, 0.4623], ["C", "1a", 0.4862, 0.0918, 0.1293], ["C", "1a", 0.5186, 0.8681, 0.3322], ["C", "1a", 0.5268, 0.9879, 0.8767], ["C", "1a", 0.5395, 0.1889, 0.0851], ["C", "1a", 0.551, 0.9297, 0.745], ["C", "1a", 0.5567, 0.1364, 0.9591], ["C", "1a", 0.562, 0.6365, 0.435], ["C", "1a", 0.5791, 0.8688, 0.6375], ["C", "1a", 0.604, 0.7829, 0.5099], ["C", "1a", 0.6275, 0.6376, 0.3143], ["C", "1a", 0.6749, 0.8099, 0.4042], ["C", "1a", 0.8027, 0.3164, 0.7479], ["C", "1a", 0.8043, 0.5821, 0.2867], ["C", "1a", 0.8107, 0.2615, 0.6175], ["C", "1a", 0.8373, 0.5282, 0.9648], ["C", "1a", 0.8427, 0.5872, 0.0773], ["C", "1a", 0.847, 0.4669, 0.8312], ["C", "1a", 0.8499, 0.6646, 0.2127], ["C", "1a", 0.86, 0.35, 0.5681], ["C", "1a", 0.8809, 0.8615, 0.4305], ["C", "1a", 0.8895, 0.8086, 0.2873], ["C", "1a", 0.8971, 0.5598, 0.7819], ["C", "1a", 0.9034, 0.5019, 0.6508], ["C", "1a", 0.9292, 0.9079, 0.24], ["C", "1a", 0.9378, 0.7143, 0.8638], ["C", "1a", 0.9595, 0.6402, 0.4188], ["C", "1a", 0.9601, 0.9841, 0.1945], ["C", "1a", 0.9671, 0.8448, 0.9269], ["C", "1a", 0.9947, 0.7767, 0.4899], ["H", "1a", 0.0257, 0.578, 0.4461], ["H", "1a", 0.0341, 0.2697, 0.2925], ["H", "1a", 0.0346, 0.035, 0.8484], ["H", "1a", 0.0862, 0.8227, 0.5746], ["H", "1a", 0.0877, 0.2901, 0.9654], ["H", "1a", 0.0997, 0.4043, 0.1875], ["H", "1a", 0.2546, 0.1683, 0.7423], ["H", "1a", 0.261, 0.0452, 0.5203], ["H", "1a", 0.2801, 0.7335, 0.2966], ["H", "1a", 0.2895, 0.7531, 0.17], ["H", "1a", 0.3208, 0.1749, 0.4128], ["H", "1a", 0.326, 0.4174, 0.8569], ["H", "1a", 0.3603, 0.5227, 0.1748], ["H", "1a", 0.4204, 0.8838, 0.0807], ["H", "1a", 0.4718, 0.1277, 0.2156], ["H", "1a", 0.4727, 0.9473, 0.3972], ["H", "1a", 0.4868, 0.5938, 0.1167], ["H", "1a", 0.5635, 0.29, 0.1421], ["H", "1a", 0.5681, 0.9042, 0.2788], ["H", "1a", 0.5891, 0.2016, 0.9281], ["H", "1a", 0.7678, 0.253, 0.7801], ["H", "1a", 0.7811, 0.16, 0.5617], ["H", "1a", 0.7845, 0.4747, 0.2326], ["H", "1a", 0.8651, 0.3102, 0.4792], ["H", "1a", 0.9196, 0.9685, 0.4863], ["H", "1a", 0.9368, 0.5642, 0.6171]]}}, "notes_on_the_results": {"notes": ["DFT reaches this structure both by itself and after a learned potential has taken the relaxation's first steps. No distortion of lower symmetry was looked for, except any that an order of spins or orbitals brings, so the crystal may be unstable against one.", "Its volume ends 5% smaller than in the measured structure from which it began. The calculation leaves out thermal and zero-point expansion.", "The strongest bonds, judged by their lengths, form separate C₄₉H₂₆ groups, and the shortest contact between those is H–H at 2.03 Å. Between atoms other than H it is C–C at 3.29 Å.", "No moments survive from a start with parallel spins.", "The band gap is indirect, from a point near k = (0.16, 0.15, −0.45) to Γ. At their nearest, the two edges' k-points lie 0.26 Å⁻¹ apart. The least direct gap lies at the zone-boundary point k = (0.5, 0, −0.5). Here k is in the reciprocal axes of the conventional cell.", "In our tests on crystals of molecules, so narrow a gap in r²SCAN+rVV10 was typically 25 to 40% narrower than HSE06's, which may itself be too narrow."]}, "run_times": {"relaxation_and_ground_state": ["The learned potential PET-MAD, first guess at the structure, which DFT may not use (75 atoms): 53 s on 4 vCPUs (Intel Xeon).", "r²SCAN+rVV10 single point, 2 runs (75 atoms, 12 k-points, spin-polarised): 25 to 30 s each on 16 vCPUs (AMD EPYC).", "r²SCAN+rVV10 relaxation, 4 runs (75 atoms): from 23 s (16 k-points, 2 steps) to 61 s (72 k-points, 2 steps) on 16 vCPUs (AMD EPYC), summing to 2.9 min.", "r²SCAN+rVV10 single point with band energies, 3 runs (75 atoms, 16 k-points): from 24 s (bands at 15 k-points) to 57 s (bands at 65 k-points) on 16 vCPUs, summing to 2.0 min.", "Together these used 97 vCPU-minutes."]}}